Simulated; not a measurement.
{"formula": "SrCa7Mn6Ti2O20", "space_group": "P1", "property": "band gap", "method": {"name": "HSE06, without phonons or spin–orbit coupling", "program": "dft", "known_error": "In our tests HSE06 and r²SCAN disagreed on which magnets are half-metals, as on Co₂MnSi and Co₂FeSi, and we have no test of one spin's gap against measurement."}, "notes": ["HSE06 exaggerates a metal's splitting of the spins, and can make a half-metal of one that really has no such gap, or no moments.", "The calculation keeps the crystal's symmetry, so it could miss a gap that needs orbitals or charges to order, or atoms to pair.", "The remaining notes are on the crystal's structure and ground state.", "r²SCAN+U can choose the wrong magnetic order, or give one to a crystal that really has none."], "caution": "The crystal's structure or ground state is in some doubt; see the notes after the results.", "values": {"band_gap_eV": 0.0, "gap_of_one_spin_eV": 2.9, "sizes_of_the_largest_moments_within_atomic_spheres_μB": {"Mn": 3.91}}, "structure": {"cell": {"a": 7.671, "b": 7.75, "c": 7.851, "alpha": 90.64, "beta": 90.05, "gamma": 90.51}, "sites": [["Sr", "1a", 0.0034, 0.0026, -0.007], ["Ca", "1a", 0.4851, 0.4911, 0.0113], ["Ca", "1a", 0.5117, 0.5008, 0.5826], ["Ca", "1a", 0.5114, 0.0191, 0.5803], ["Ca", "1a", 0.5239, -0.0012, 0.0286], ["Ca", "1a", 0.9453, -0.0235, 0.5276], ["Ca", "1a", 0.9531, 0.4857, 0.5819], ["Ca", "1a", 0.9433, 0.4885, 0.0206], ["Mn", "1a", 0.2396, 0.7428, 0.7595], ["Mn", "1a", 0.2439, 0.2457, 0.7565], ["Mn", "1a", 0.7186, 0.7429, 0.2863], ["Mn", "1a", 0.7389, 0.2448, 0.7995], ["Mn", "1a", 0.7406, 0.7478, 0.7832], ["Mn", "1a", 0.7336, 0.2467, 0.2948], ["Ti", "1a", 0.2207, 0.2591, 0.2956], ["Ti", "1a", 0.2261, 0.6963, 0.2711], ["O", "1a", 0.002, 0.2218, 0.3599], ["O", "1a", 0.0107, 0.7799, 0.221], ["O", "1a", 0.2023, 0.991, 0.7149], ["O", "1a", 0.2133, 0.4711, 0.1803], ["O", "1a", 0.2383, 0.6762, 0.4968], ["O", "1a", 0.2763, 0.1071, 0.1341], ["O", "1a", 0.2813, 0.4964, 0.7918], ["O", "1a", 0.346, 0.2603, 0.489], ["O", "1a", 0.4333, 0.7526, 0.1761], ["O", "1a", 0.4904, 0.214, 0.8217], ["O", "1a", 0.4907, 0.7858, 0.7913], ["O", "1a", 0.683, 0.003, 0.3245], ["O", "1a", 0.7155, 0.2854, 0.5402], ["O", "1a", 0.7105, 0.5068, 0.8264], ["O", "1a", 0.7091, 0.4884, 0.2317], ["O", "1a", 0.7596, 0.7068, 0.5327], ["O", "1a", 0.7684, 0.9898, 0.7628], ["O", "1a", 0.7601, 0.2053, 0.0555], ["O", "1a", 0.9912, 0.7123, 0.8239], ["O", "1a", 0.9918, 0.2822, 0.7956]], "relaxed_in": "r²SCAN+U (U = 1.7 eV on Mn and 1.4 eV on Ti)", "starting_structure": "a calculated one from the Materials Project"}, "ground_state": {"method": "r²SCAN+U", "program": "dft", "energy_above_hull_meV_per_atom": 99, "band_gap_eV": 0.0, "magnetic_order": "ferrimagnetic", "kind_of_order_is_decided_in_this_method": false}, "notes_on_the_results": {"notes": ["It is a half-metal in HSE06: the minority spin has a gap of 2.90 eV, with the Fermi level about 1.5 eV above the gap's lower edge.", "In r²SCAN+U it is a half-metal too.", "The remaining notes are on the crystal's structure and ground state.", "The crystal comes out as a metal with its U, which suits insulators: a U favours moments, and an order of charges or orbitals that would open a gap can be missed."]}, "run_times": {"this_property": ["HSE06 single point with band energies, 2 runs (36 atoms, 36 k-points, bands at 5 k-points, spin-polarised): 5.2 to 5.7 min each on 32 vCPUs (Intel Xeon).", "PBEsol+U single point, 2 runs (36 atoms, 8 k-points, spin-polarised): 51 to 71 s each on 4 vCPUs (Intel Xeon).", "PBEsol+U search for the lowest filling of the orbitals (36 atoms, 8 k-points, spin-polarised, light settings): 2.1 min on 4 vCPUs (Intel Xeon).", "Together these used 6.1 vCPU-hours."]}}